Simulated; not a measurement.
{"formula": "Ti2Te3", "space_group": "C2/m", "property": "relaxed structure and formation energy", "method": {"name": "r²SCAN", "program": "dft", "known_error": "On compounds other than oxides and halides in our tests, it missed measured formation enthalpies by 0.06 eV per atom and volumes by 1.6% on average. Its competing phases and elements may have used any of our builds. Put on one zero, their energies agreed within 0.13 meV per atom in nine of ten, but about one magnetic run in fifty ended in another state."}, "notes": ["A learned potential took the relaxation's first steps, and DFT finished it. No distortion of lower symmetry was looked for, except any that an order of spins or orbitals brings, so the crystal may be unstable against one.", "The values with spin–orbit coupling rest on a further run, with no atom moved and the spins started along c. All the others leave it out.", "The hull is built from a list of measured and predicted phases of these elements, in the same method. Most of those were relaxed by a learned potential and then loosely by DFT, which in a few left the potential's cell as it was.", "In our tests the cohesive energies of 22 transition metals missed by 0.4 eV per atom on average, and a compound carries its elements' errors in proportion.", "The states at the Fermi level are averaged over about 0.1 eV.", "A label such as Ti1 counts that element's sites, in the structure's order.", "The formation energy is relative to ω-Ti (lower in r²SCAN than its usual form) and trigonal Te.", "r²SCAN can give a metal moments that are too large, or that the real one lacks, and can choose the wrong order."], "values": {"formation_energy_eV_per_atom": -0.835, "energy_above_hull_meV_per_atom": 24, "cohesive_energy_eV_per_atom": 4.07, "band_gap_eV": 0.0, "states_at_fermi_level_per_eV_per_atom": 0.48, "unenhanced_sommerfeld_coefficient_mJ_per_K2_per_mol_of_atoms": 1.12, "density_g_per_cm3": 6.19, "volume_Å3_per_atom": 25.68, "magnetic_order": "ferromagnetic", "kind_of_order_is_decided_in_this_method": true, "net_moment_μB_per_formula_unit": 1.98, "formation_energy_with_spin_orbit_eV_per_atom": -0.828, "band_gap_with_spin_orbit_eV": 0.0, "states_at_fermi_level_with_spin_orbit_per_eV_per_atom": 0.48, "dimensions_of_bonding": 3, "is_polar": false, "nearest_neighbours_Å": {"Ti–Te": 2.76}, "neighbours": {"Ti1": "6 Te at 2.76 to 3.06 Å and 3 Ti (1 at 3.46 and 2 at 3.50 Å) [TiTe₆ octahedron, uneven bonds, angles 83 to 102°]", "Ti2": "6 Te at 2.78 to 2.94 Å and 3 Ti (1 at 3.46 and 2 at 3.51 Å) [TiTe₆ octahedron, angles 84 to 102°]", "Te1": "4 Ti (2 at 2.78, 1 at 2.79 and 1 at 3.06 Å)", "Te2": "4 Ti (1 at 2.76, 2 at 2.77 and 1 at 2.94 Å)", "Te3": "4 Ti (2 at 2.79 and 2 at 2.82 Å) and 1 Te at 3.28 Å"}, "lowest_mixture_of_other_formulas": [{"formula": "Ti5Te8", "space_group": "C2/m", "share_of_atoms": 0.65, "formation_energy_eV_per_atom": -0.856, "structure_is_from": "the Materials Project"}, {"formula": "Ti3Te4", "space_group": "C2/m", "share_of_atoms": 0.35, "formation_energy_eV_per_atom": -0.864, "structure_is_from": "the Materials Project"}], "energy_above_that_mixture_meV_per_atom": 24}, "structure": {"cell": {"a": 14.69, "b": 3.898, "c": 10.679, "beta": 122.88}, "sites": [["Ti", "4i", 0.1457, 0, 0.3588], ["Ti", "4i", 0.2518, 0, 0.1381], ["Te", "4i", 0.1019, 0, 0.8307], ["Te", "4i", 0.3641, 0, 0.4646], ["Te", "4i", 0.3797, 0, 0.8453]], "relaxed_in": "r²SCAN", "before_relaxation": {"source": "a calculated one from the Alexandria database", "space_group": "C2/m", "cell": {"a": 14.637, "b": 3.83, "c": 10.579, "beta": 123.42}, "sites": [["Ti", "4i", 0.1486, 0, 0.3601], ["Ti", "4i", 0.2493, 0, 0.1372], ["Te", "4i", 0.099, 0, 0.8252], ["Te", "4i", 0.3662, 0, 0.4624], ["Te", "4i", 0.3808, 0, 0.8486]]}}, "notes_on_the_results": {"notes": ["Through its 6 Te, each Ti shares a face with 1 Ti, edges with 4 Ti, and corners with 7 Ti (Ti–Te–Ti 127 to 137°).", "Another structure of this formula, one built by analogy with a form of Ti₂Se₃, in space group P-31c, lies 18 meV per atom below the crystal. That structure has a formation energy of −0.853 eV per atom and 25.7 Å³ per atom, and is listed with 20 atoms in its primitive cell. On its own mesh of k-points, that structure's gap is zero in r²SCAN (a full calculation may find another magnetic order, and a gap that differs by about 1 eV)."]}, "run_times": {"relaxation_and_ground_state": ["The learned potential PET-MAD, first guess at the structure, which DFT may not use (10 atoms): 10 s on 4 vCPUs (AMD EPYC).", "r²SCAN single point, 2 runs (10 atoms): 10 s (135 k-points, light settings) and 15 s (40 k-points, spin-polarised) on 4 vCPUs (AMD EPYC).", "r²SCAN single point, 29 runs (spin-polarised): from 8 s (10 atoms, 135 k-points, light settings) to 45 s (20 atoms, 200 k-points) on 16 vCPUs (AMD EPYC), summing to 8.6 min.", "r²SCAN relaxation, 2 runs (spin-polarised, 6 steps): 24 s (10 atoms, 160 k-points) and 92 s (20 atoms, 80 k-points) on 16 vCPUs.", "r²SCAN single point (10 atoms, 135 k-points, spin-polarised, light settings): 2.1 min on 16 vCPUs (AMD EPYC).", "r²SCAN single point with band energies (10 atoms, 400 k-points, bands at 239 k-points, spin-polarised): 49 s on 16 vCPUs (Intel Xeon).", "r²SCAN single point with density of states (10 atoms, 81 k-points, 648-point k-mesh for the density of states, spin-polarised): 18 s on 16 vCPUs (AMD EPYC).", "r²SCAN+SOC single point with density of states (10 atoms, 81 k-points, 648-point k-mesh for the density of states): 76 s on 16 vCPUs (AMD EPYC).", "Together these used 4.0 vCPU-hours."]}}